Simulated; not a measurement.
{"formula": "Ag2Te3Se4", "space_group": "C2/c", "property": "orbital make-up of the electronic states", "method": {"name": "r²SCAN+rVV10, with Löwdin's projections of the states", "program": "our DFT code", "known_error": "In our tests on 61 crystals, our DFT code and VASP agreed within 0.05 eV on a centre and 1 point on a share nine times in ten, but another choice of orbitals often changes a share by 10 to 60% of itself, and typically moves a centre by 0.1 eV, or by 0.3 for an early metal's d and 0.7 for a metal's p."}, "notes": ["Our DFT code projects the states on free atoms' orbitals, made orthogonal by Löwdin's method, and our own script averages over energy, so counts and shares are approximate.", "A shell's centre is the mean energy of the middle 80% of its filled states, over all its element's atoms, and its marks are the means around their 10% and 90% points. Its count includes its share of the bonds, so a formally empty shell has one too.", "Energies are from the Fermi level, and states are counted down to −12 eV, or −17 for Te 5s, Te 5p and Se 4p. A shell may have gaps between its marks, so its centre is a mean and needn't be a level. Weight in a distant band can pull a mark far out, and the centre too.", "Densities of states are of both spins, and are converged to about 5%, except beside narrow peaks and in dips. Those at the Fermi level are averaged over about 0.1 eV, so beside a steep edge they take in its tail.", "The rest of the states lies in shells that aren't named, such as most elements' outer s, or in no orbital, as between the atoms. Most metals' empty p shells aren't projected on, so their neighbours' counts and shares take in part of that weight.", "These states are calculated without spin–orbit coupling, which would split Se 4p and Te 5p."], "structure": {"cell": {"a": 12.766, "b": 11.038, "c": 7.591, "beta": 111.01}, "sites": [["Ag", "8f", 0.2164, 0.1013, 0.3638], ["Te", "4e", 0, 0.3909, 0.25], ["Te", "8f", 0.1324, 0.1221, 0.9648], ["Se", "8f", 0.1042, 0.2481, 0.5111], ["Se", "8f", 0.1683, 0.3897, 0.024]], "relaxed_in": "r²SCAN+rVV10", "starting_structure": "a calculated one from the Alexandria database"}, "values": {"filled_shells": {"Ag 4d": {"electrons_per_atom": 9.8, "centre_eV": -4.05, "lower_mark_eV": -4.9, "upper_mark_eV": -2.5}, "Te 5s": {"electrons_per_atom": 1.9, "centre_eV": -11.3, "lower_mark_eV": -14.6, "upper_mark_eV": -6.5}, "Te 5p": {"electrons_per_atom": 3.8, "centre_eV": -3.23, "lower_mark_eV": -7.2, "upper_mark_eV": -0.6}, "Se 4p": {"electrons_per_atom": 4.4, "centre_eV": -2.98, "lower_mark_eV": -6.0, "upper_mark_eV": -0.8}}, "states_at_the_fermi_level_per_eV_per_atom": 0.35, "mean_states_per_eV_per_atom_in_ranges_from_the_fermi_level": {"−1.5 to 0 eV": 0.66, "−0.3 to 0 eV": 0.47, "0 to 0.3 eV": 0.3, "0 to 1.5 eV": 0.26}, "shares_at_the_fermi_level_percent": {"Te 5p": 48, "Se 4p": 39, "Ag 4d": 6, "Te 5s": 1, "the rest": 5}, "states_at_the_fermi_level_per_eV_per_atom_of_its_element": {"Ag 4d": 0.1, "Te 5s": 0.014, "Te 5p": 0.51, "Se 4p": 0.31}}, "ground_state": {"method": "r²SCAN+rVV10", "program": "our DFT code", "energy_above_hull_meV_per_atom": 88, "magnetic_order": "none"}, "notes_on_the_results": {"notes": ["Within 1.5 eV of the Fermi level the density of states, per eV and atom and averaged over about 0.1 eV, is highest (0.82) at −0.70 eV. Within 1.5 eV of the Fermi level it is lowest (0.099) at +0.95 eV."]}, "run_times": {"this_property": ["Our DFT code, r²SCAN+rVV10 single point with density of states (18 atoms, 5×5×5 k-mesh, 640-point k-mesh for the density of states): 79 s on 16 vCPUs (AMD EPYC)."]}}